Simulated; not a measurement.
{"property": "capture of carriers at a defect's level", "host": "Hf₀.₅Zr₀.₅O₂ in hafnia's polar orthorhombic form, with Hf and Zr in alternate (001) planes", "formula": "HfZrO4", "space_group": "Pc", "defect": "C on a site of O next to N on a site of O", "symbol": "C_O–N_O", "level": "(-1/-2)", "lies_on": "site 3 of O's 4 kinds (2 Hf and 2 Zr at a mean 2.19 Å in the crystal) and site 4 of O's 4 kinds (2 Hf and 2 Zr at a mean 2.19 Å in the crystal)", "method": "Every value is calculated by DFT, and not measured, in our plane-wave PAW DFT code. Each is under its method's name: the screened hybrid HSE06; DD-r²SCAN, which is r²SCAN with a share of 1/ε∞ = 0.205 of unscreened exact exchange; the middle-range hybrid HISS; or plain r²SCAN, whose gap is too narrow. The cell has 144 sites, on r²SCAN's lattice, with one mean-value k-point and smooth cutoffs centred on 510 eV (HSE06 and HISS) and 540 eV (DD-r²SCAN and r²SCAN). Each charge's start came from a search of many sites, shapes and spins in r²SCAN and HSE06, on an earlier build. HSE06 relaxed those starts. To find two states that a downhill path joins, one charge's structure is then given the other charge and relaxed. Each method relaxed both states at those spins, and followed each along the line through the minima, with closed shells kept unpolarised. Lower electronic states were searched for at both minima's structures, and not at the other points. The points take a looser SCF tolerance than the default, which moved a test's energy by under 0.2 meV. Where the carrier leaves its orbital on the defect, the difference of the two curves is extended as a straight line. Levels have Kumagai and Oba's correction (Phys. Rev. B 89, 195205), and count from that method's own band edges. The ions beyond the cell are added, as a second vibration that a point charge displaces, to the relaxation energies, Huang–Rhys factors, light, barriers and cross-sections. Cross-sections follow Alkauskas, Yan and Van de Walle (Phys. Rev. B 90, 075202), on each method's anharmonic curves. All take HSE06's electron–phonon coupling with the bands within 26 meV of the edge, uncorrected for the cell's charge, and a point charge's Sommerfeld factor at HSE06's harmonic mean mass. That analysis is by our own code. There is no spin–orbit coupling, dispersion term, vibrational entropy or narrowing of the gap by vibrations.", "lab_check": {"result": "This kind missed most of the marks that were set before it was compared with measurements. Only its levels passed. The figures are HSE06's, mostly for Si, Ge and GaN, and no gate oxide or silicon nitride was checked.", "levels": "Passed in HSE06 and DD-r²SCAN, and missed in the other two. 55 of 57 were found, and missed by 0.13 eV on average (10% of the gap), and by up to 0.67. DD-r²SCAN's missed by 0.13, HISS's by 0.18 and r²SCAN's by 0.28. Differences within a host missed by 0.14 eV, which is 90% of their mean size, though those over 0.2 eV had the right sign in 93% of pairs. The only three in oxides (Ga₂O₃ and ZnO) were all about 0.4 eV too shallow (34 to 71% of their depth). HSE06's gaps of GaN and AlN are 8% too narrow, and the other hybrids' 5 to 16% too wide. Oxides' gaps may be further off.", "relaxation_energies": "Missed. 20 were too large by 0.17 eV on average (53% of the measured mean), as an offset and not a factor, and the other hybrids' were larger still. In GaN about 0.07 eV of that comes from how the measured ones are defined. Changes within a host were good to 28%, and those over 0.1 eV had the right sign in 96% of pairs. Ten phonon energies were 37% too low, largely as they leave out the ions beyond the cell.", "light": "Missed. All 16 energies were too low, by 0.45 eV on average (17%; DD-r²SCAN's missed by 12% and HISS's by 11%) and by up to 1.3 in ZnO, though changes over 0.2 eV within a host all had the right sign. Ten widths in GaN were within 11% on average, but their order was unreliable.", "cross_sections": "Missed badly. 30 of 44 got a value. The 16 that release under three times their relaxation energy were off by a median factor of 10, and by up to 10⁵. The other 14 were off by a median factor of about 6,000, and by up to 10¹⁰ or more, nearly all too low, as were all 7 at attractive centres.", "barriers": "Missed. The cross-sections' own had a value for only 11, which missed by 0.02 eV on average, or as much as their size. Of the 16 classical barriers on the curves, 8 were under 0.1 eV, and the rest were 0.12 to 2.3 eV. So a high barrier or a small cross-section here doesn't show that the real capture is slow."}, "known_error": "A random sample, of 69 levels of 25 defects, was repeated in HSE06 in a cell about twice as large, at one k-point. In gaps over 2 eV the levels moved by 0.3% of the gap on average, the relaxation energies by 1.5% of their mean and the barriers by 5% of theirs. In narrower gaps those were 1.3%, 7% and 27%, the last mostly in a few cases. Cross-sections typically moved under twofold, but at worst by over 10⁵ (in Ge). By the later, fuller set of those repeats, about one in nine distances between the minima, and one in seven Huang–Rhys factors, moved by 10% or more. Searching 26 crossings in all coordinates changed their barriers by about 20% of their mean, and lowered 5 by over 0.1 eV. In a small cell, VASP's HSE06 repeated 172 sums of the two relaxation energies to 0.3% of their mean in the wider gaps, and to 0.5% in the narrower. In one more it ended in another electronic state, and was 55% higher. A barrier that rests on an extended curve is rough. Searching 61 defects again, with three times the random moves, found a lower state at 7 of their 183 stable charges (4%).", "definitions": "Q is the mass-weighted distance along the straight line from the higher charge's minimum (x = 0) to the lower's (x = 1). A charge's relaxation energy is its energy at the other's structure above its own minimum. Its phonon energy is from the cell's curvature along Q about that minimum, and its Huang–Rhys factor counts the phonons in its relaxation. A barrier on the curves is the least classical energy at which the two states meet, with the carrier at its band's edge. Tunnelling or a crossing off the line can make a real activation energy far lower, and a repulsive centre's field adds to it. Marcus's is (released − λ)²/4λ, for the mean relaxation energy λ, where the two are within twofold. A capture is inverted if it releases more than the final charge's relaxation energy. Light's energies are vertical ones, between the level and that band's edge. They're given where they lie in the gap and both charges keep the carrier on the defect, and don't show that it glows. A width is at half height, for a Gaussian. It takes one vibration along the line for all those in the cell, and so is narrower than they would give wherever soft and stiff ones both take part. A cross-section is for direct capture by many phonons alone, into one final structure, and is the coefficient over √(3kT/m), with the density-of-states mass. It leaves out capture through excited or hydrogen-like states, other vibrations, Auger capture and light, so a real one can be far larger. The carrier is taken to be in its band, though many oxides trap holes by themselves. A host's atom between the sites, with an empty site beside it, has sometimes just swung aside by about 1 Å, with its bonds whole. A small v is a vacancy.", "notes_with_values_in_HSE06_unless_they_name_another_method": ["In this host HSE06 traps a hole with no defect, about 0.35 eV from its band's edge. So a defect binds one only by as much as its level is deeper than that.", "Some of these results are doubtful; see the notes after them."], "band_gap_eV": {"HSE06": 5.62, "DD-r²SCAN": 6.33, "HISS": 6.49, "r²SCAN": 4.47}, "level_above_valence_band_eV": {"HSE06": 4.15, "DD-r²SCAN": 4.4, "HISS": 4.74, "r²SCAN": 3.27}, "distance_between_the_minima_u½Å": {"HSE06": 6.42, "DD-r²SCAN": 6.4, "HISS": 6.35, "r²SCAN": 6.43}, "longest_move_of_an_atom_Å": {"HSE06": 0.5, "DD-r²SCAN": 0.5, "HISS": 0.51, "r²SCAN": 0.49}, "part_of_each_relaxation_energy_from_ions_beyond_the_cell_eV": 0.29, "states": [{"charge": -1, "net_spin_μB": 0, "structure_in_HSE06": "One C lies 0.50 Å from a 4-fold site of O, with 1 N at 1.58 Å, 2 Hf at 2.12 to 2.14 Å, 2 Zr at 2.36 to 2.38 Å and 1 O at 2.74 Å. One N lies 0.48 Å from a 4-fold site of O, with 1 C at 1.58 Å, 2 Hf at 2.16 to 2.18 Å, 2 Zr at 2.22 to 2.54 Å and 4 O at 2.64 to 2.80 Å. Those two atoms are 1.58 Å apart.", "relaxation_energy_eV": {"HSE06": 2.37, "DD-r²SCAN": 2.39, "HISS": 2.53, "r²SCAN": 2.14}, "phonon_energy_meV": {"HSE06": 36, "DD-r²SCAN": 35, "HISS": 37, "r²SCAN": 34}, "Huang_Rhys_factor": {"HSE06": 61.0, "DD-r²SCAN": 63.0, "HISS": 63.0, "r²SCAN": 58.0}}, {"charge": -2, "net_spin_μB": 1, "structure_in_HSE06": "One C lies on a 4-fold site of O, with 2 Hf at 2.13 to 2.22 Å, 2 Zr at 2.17 to 2.20 Å, 1 N at 2.52 Å and 3 O at 2.55 to 2.74 Å. One N lies on a 4-fold site of O, with 2 Zr at 2.08 to 2.17 Å, 2 Hf at 2.13 to 2.19 Å, 1 C at 2.52 Å and 2 O at 2.59 to 2.62 Å. Those two atoms are 2.52 Å apart.", "relaxation_is_a_rough_one_from_an_extended_curve_in": "HSE06, DD-r²SCAN, HISS and r²SCAN", "relaxation_energy_eV": {"HSE06": 2.49, "DD-r²SCAN": 2.71, "HISS": 2.87, "r²SCAN": 2.35}, "phonon_energy_meV": {"HSE06": 26, "DD-r²SCAN": 26, "HISS": 27, "r²SCAN": 25}, "Huang_Rhys_factor": {"HSE06": 89.0, "DD-r²SCAN": 95.0, "HISS": 97.0, "r²SCAN": 85.0}}], "electron_capture": {"reaction": "C_O–N_O(-1) + e⁻ → C_O–N_O(-2)", "centre": "repulsive", "energy_released_eV": {"HSE06": 1.46, "DD-r²SCAN": 1.93, "HISS": 1.75, "r²SCAN": 1.2}, "barrier_rests_on_an_extended_curve_in": "HSE06, DD-r²SCAN, HISS and r²SCAN", "Marcus's_barrier_eV": {"HSE06": 0.1, "DD-r²SCAN": 0.04, "HISS": 0.08, "r²SCAN": 0.12}, "absorbed_light_that_frees_the_carrier_eV": {"HSE06": 3.83, "DD-r²SCAN": 4.32, "HISS": 4.28, "r²SCAN": 3.34}, "direct_multiphonon_cross_section_at_300_K_cm²": {"HSE06": 2.5e-19, "DD-r²SCAN": 5.7e-18, "HISS": 2.2e-19, "r²SCAN": 3.4e-20}, "its_range_among_the_hybrids_in_decades": 1.4, "in_HSE06": {"coupling_eV_per_u½Å": 0.011, "coupling_taken_at": "C_O–N_O(-2)", "Sommerfeld_factor_at_300_K": 0.015, "coefficient_at_300_K_cm³_per_s": 2.1e-12, "cross_section_cm²": {"150 K": 1.6e-21, "450 K": 2.3e-18}, "its_activation_energy_near_300_K_eV": 0.16}}, "hole_capture": {"reaction": "C_O–N_O(-2) + h⁺ → C_O–N_O(-1)", "centre": "attractive", "energy_released_eV": {"HSE06": 4.15, "DD-r²SCAN": 4.4, "HISS": 4.74, "r²SCAN": 3.27}, "barrier_on_the_curves_eV": {"HSE06": "not found, as the level stops moving", "DD-r²SCAN": "not found, as the level stops moving", "HISS": "not found, as the level stops moving"}, "Marcus's_barrier_eV": {"HSE06": 0.31, "DD-r²SCAN": 0.34, "HISS": 0.39, "r²SCAN": 0.12}, "emitted_light_eV": {"HSE06": 1.79, "DD-r²SCAN": 2.01, "HISS": 2.21, "r²SCAN": 1.13}, "its_width_at_0_K_eV": {"HSE06": 0.48, "DD-r²SCAN": 0.49, "HISS": 0.49, "r²SCAN": 0.46}, "doubts_on_the_cross_section": "An attractive centre often captures much faster through its hydrogen-like states.", "direct_multiphonon_cross_section_at_300_K_cm²": {"r²SCAN": 1.5e-18}, "in_HSE06": {"coupling_eV_per_u½Å": 0.023, "coupling_taken_at": "C_O–N_O(-2)", "Sommerfeld_factor_at_300_K": 18.0}}, "agreement_between_methods": {"the_level_lies": {"in the gap's upper half": "HSE06, DD-r²SCAN, HISS and r²SCAN"}, "the_electron's_capture_is": {"not inverted": "HSE06, DD-r²SCAN, HISS and r²SCAN"}, "the_hole's_capture_is": {"inverted": "HSE06, DD-r²SCAN, HISS and r²SCAN"}, "range_of_λ_among_the_hybrids_as_percent_of_its_mean": 11}, "atoms_in_HSE06": {"orbital_that_takes_the_carrier": "By Löwdin's projections at x = 0.4 and one k-point, which can make like atoms differ, it has 24% on C1 (mostly p), 17% on Zr2 (mostly d), 15% on N1 (mostly p), 11% on Zr3 (mostly d) and 6% on Zr1 (mostly d), and 3% on the half of the atoms that is furthest from the defect.", "bonds_and_near_distances_that_change_most_Å_from_-1_to_-2": ["C1–N1 1.578 → 2.517", "Zr4–N1 2.542 → 2.174", "Hf2–O5 2.970 → 3.288", "Zr2–C1 2.364 → 2.173", "Zr3–C1 2.376 → 2.198", "Zr1–N1 2.225 → 2.080"], "columns": "atom | place at x = 0, in Å from the defect's middle | move to x = 1, in Å | moments at x = 0 and 1, in μB | Bader charges likewise", "nearest_atoms": ["C1 | 0.06 -0.01 0.79 | 0.09 0.01 0.49 | 0.00 0.46 | -1.23 -1.57", "N1 | -0.06 0.01 -0.79 | 0.07 -0.08 -0.45 | 0.00 0.11 | -1.48 -1.69", "Hf1 | 1.73 1.01 -0.03 | -0.15 -0.12 -0.01 | 0.00 0.03 | 2.62 2.61", "Hf2 | -1.24 -1.56 0.11 | 0.20 0.15 -0.07 | 0.00 0.07 | 2.62 2.63", "Zr1 | -1.35 0.90 -2.37 | 0.00 -0.01 -0.11 | 0.00 0.01 | 2.68 2.67", "Zr2 | 1.21 -1.36 2.35 | 0.02 -0.07 0.15 | 0.00 0.11 | 2.63 2.59", "Zr3 | -1.42 0.92 2.40 | -0.01 -0.01 0.10 | 0.00 0.05 | 2.64 2.62", "Zr4 | 1.23 -1.49 -2.39 | -0.02 0.09 -0.10 | 0.00 0.01 | 2.70 2.69", "O1 | 0.61 -2.55 -0.72 | 0.03 0.01 -0.05 | 0.00 0.00 | -1.37 -1.38", "O2 | -2.71 -0.43 -1.24 | 0.03 0.01 -0.02 | 0.00 0.00 | -1.39 -1.39", "O3 | -2.60 -0.48 1.27 | 0.05 0.00 -0.01 | 0.00 0.01 | -1.38 -1.39", "O4 | -0.57 -2.45 1.88 | 0.05 -0.08 -0.08 | 0.00 0.00 | -1.37 -1.37", "O5 | -3.16 -3.12 1.76 | -0.03 -0.03 0.07 | 0.00 0.00 | -1.39 -1.37"]}, "curves_in_HSE06": {"columns": "x | Q in u½Å | the cell's energy in eV above its own minimum, of C_O–N_O(-1) | of C_O–N_O(-2). Brackets mark a point that the curve leaves out, as one charge's electrons are changing their state there or before it, and a dash one that wasn't obtained.", "points": ["-0.45 | -2.90 | 2.689 | (4.249)", "-0.37 | -2.35 | 1.468 | (3.024)", "-0.27 | -1.71 | 0.635 | (2.181)", "-0.19 | -1.24 | 0.290 | (1.821)", "0.00 | 0.00 | 0.000 | (1.443)", "0.20 | 1.28 | 0.172 | (1.308)", "0.40 | 2.57 | 0.545 | 0.951", "0.60 | 3.85 | 1.003 | 0.474", "0.80 | 5.13 | 1.512 | 0.126", "1.00 | 6.42 | 2.080 | 0.000", "1.21 | 7.79 | 2.777 | 0.156", "1.42 | 9.10 | (3.510) | 0.610", "1.63 | 10.43 | – | 1.420", "1.83 | 11.75 | – | 2.626"]}, "host_crystal": {"primitive_cell_Å": ["0.0000 5.0511 0.0000", "-0.0077 0.0000 5.0781", "5.2654 0.0000 -0.0080"], "supercell_matrix": [[-2, 1, -1], [1, -2, -1], [-1, -2, 1]], "nearest_image_Å": 12.5, "means_over_directions_in_r²SCAN": {"optical_permittivity": 4.88, "static_permittivity": 23.6, "mean_longitudinal_optical_phonon_meV": 83}, "masses_of_one_band_and_valley_in_HSE06": {"electron": {"density_of_states": 1.8, "harmonic_mean": 1.8}, "hole": {"density_of_states": 2.5, "harmonic_mean": 1.7}}}, "notes_on_the_results": {"notes_with_values_in_HSE06_unless_they_name_another_method": ["This C_O–N_O(-1) lies 0.14 eV above the lowest that was found at that charge, which lies on site 1 of O's 4 kinds (1 Hf and 2 Zr at a mean 2.11 Å in the crystal) and site 4 of O's 4 kinds (2 Hf and 2 Zr at a mean 2.19 Å in the crystal). The level between the two charges' lowest states, which needs a change of site, is at 4.29 eV from the valence band's edge.", "At the other charge's structure C_O–N_O(-1) has a lower electronic state than the one whose values are given: by 0.14 eV in HSE06 (net spin 2 μB), 0.32 eV in DD-r²SCAN (net spin 2 μB), 0.33 eV in HISS (net spin 2 μB) and 0.19 eV in r²SCAN (net spin 0 μB).", "C_O–N_O(-2) is never the lowest charge (a negative U), by at least 0.50 eV: -1 and -3 are equal at 3.80 eV from the valence band's edge, though their lowest states and its own aren't all on one kind of site.", "In HSE06, DD-r²SCAN and HISS the level stops moving along the line before it reaches the valence band. An excited state, which an extended curve may follow, or other motions could still take it there, so this doesn't show that holes are captured slowly.", "In HSE06, DD-r²SCAN and HISS the carrier changes its orbital on the defect between the minima. The curves keep to one orbital, so barriers beyond that change are less sure."]}, "run_times": ["HSE06 relaxation and search for lower electronic states in our DFT code, 4 runs (144 atoms): 29 to 42 s each on one H100.", "HSE06 in our DFT code: both charges' relaxations, the points of both curves, and the searches for lower electronic states (144 atoms): 292 s on one H100.", "HSE06 relaxation of the perfect supercell, and band edges in the primitive cell, in our DFT code (144 atoms): 24 s on one H200.", "HSE06 electron–phonon couplings with the band edges in our DFT code (144 atoms): 153 s on one H100.", "DD-r²SCAN in our DFT code: both charges' relaxations, the points of both curves, and the searches for lower electronic states (144 atoms): 418 s on one H100.", "DD-r²SCAN relaxation of the perfect supercell, and band edges in the primitive cell, in our DFT code (144 atoms): 24 s on one H200.", "HISS in our DFT code: both charges' relaxations, the points of both curves, and the searches for lower electronic states (144 atoms): 346 s on one H100.", "HISS relaxation of the perfect supercell, and band edges in the primitive cell, in our DFT code (144 atoms): 34 s on one H200.", "r²SCAN in our DFT code: both charges' relaxations, the points of both curves, and the searches for lower electronic states (144 atoms): 1,529 s on 32 vCPUs (Intel Xeon 6975P-C).", "r²SCAN relaxation of the perfect supercell, and band edges in the primitive cell, in our DFT code (144 atoms): 17 s on 32 vCPUs (AMD EPYC)."]}